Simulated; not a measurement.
{"series": "The ions of GeEt3X, in the gas", "what_changes": "the ligand X", "about": "These values are gathered from the members' own records, and the series may have further members that aren't given here. A pair of members is compared in the methods that have both. The methods disagree on it if two put it in opposite orders, each by more than any stated margin, and it's otherwise too close to tell if one is within that margin. Signs are counted likewise. A percentage is null where the mean size is within the margin. Agreement between methods doesn't show that they're right.", "quantities": [{"quantity": "the vertical ionisation energy, in eV", "methods_and_checks": ["Single points in PySCF, in a triple-zeta basis with diffuse functions (quadruple zeta for CCSD(T)), on ωB97X-D3(BJ) structures, with a shared spin–orbit shift and, unless the value is vertical, zero-point energy. A member may never have been made. The check that follows covers only the members that are marked as within it. On 58 measured vertical ionisation energies of main-group molecules (all closed-shell, and mostly halides, hydrides and organics), ωB97M-V is off by a mean of 0.14 eV (1.3%), which passes the limit of 3% that was set beforehand, as do its trends."], "members": [{"member": "GeHEt3 (X = H)", "ωB97M-V": 9.55, "PBE0-D3(BJ)": 9.27, "r²SCAN-D4": 9.08, "B2GP-PLYP-D3(BJ)": 9.5, "CCSD(T)": 9.67}, {"member": "GeEt4 (X = Et)", "ωB97M-V": 9.3, "PBE0-D3(BJ)": 8.96, "r²SCAN-D4": 8.71, "B2GP-PLYP-D3(BJ)": 9.21}, {"member": "GeEt3Cl (X = Cl)", "ωB97M-V": 9.69, "PBE0-D3(BJ)": 9.35, "r²SCAN-D4": 9.11, "B2GP-PLYP-D3(BJ)": 9.64}], "agreement": {"margin": 0.05, "all methods": {"on_each_member's_sign": {"agree": 3, "disagree": 0}, "on_each_pair's_order": {"agree": 2, "disagree": 0, "too_close_to_tell": 1}}, "PBE0-D3(BJ) against ωB97M-V": {"on_each_member's_sign": {"agree": 3, "disagree": 0}, "on_each_pair's_order": {"agree": 3, "disagree": 0}, "mean_difference": -0.32, "mean_absolute_difference_as_percent_of_the_mean_size": 3.4, "mean_absolute_difference_in_changes_between_members_as_percent_of_their_mean_size": 15.4}, "r²SCAN-D4 against ωB97M-V": {"on_each_member's_sign": {"agree": 3, "disagree": 0}, "on_each_pair's_order": {"agree": 2, "disagree": 0, "too_close_to_tell": 1}, "mean_difference": -0.547, "mean_absolute_difference_as_percent_of_the_mean_size": 5.7, "mean_absolute_difference_in_changes_between_members_as_percent_of_their_mean_size": 30.8}, "B2GP-PLYP-D3(BJ) against ωB97M-V": {"on_each_member's_sign": {"agree": 3, "disagree": 0}, "on_each_pair's_order": {"agree": 3, "disagree": 0}, "mean_difference": -0.0633, "mean_absolute_difference_as_percent_of_the_mean_size": 0.7, "mean_absolute_difference_in_changes_between_members_as_percent_of_their_mean_size": 10.3}}}, {"quantity": "the adiabatic ionisation energy, in eV", "methods_and_checks": ["Single points in PySCF, in a triple-zeta basis with diffuse functions (quadruple zeta for CCSD(T)), on ωB97X-D3(BJ) structures, with a shared spin–orbit shift and, unless the value is vertical, zero-point energy. A member may never have been made. Each ion has the lowest form that any start reached. Other isomers weren't searched for, and may lie lower. The check that follows covers only the members that are marked as within it. On 34 measured adiabatic ionisation energies of main-group molecules (mostly small hydrides, halides and alkyls, and none of Ga, In, Sn or Zn), ωB97M-V is off by a mean of 0.16 eV (1.6%), which passes the limit of 3% that was set beforehand, as do its trends."], "members": [{"member": "GeHEt3 (X = H)", "ωB97M-V": 8.6, "PBE0-D3(BJ)": 8.45, "r²SCAN-D4": 8.35, "B2GP-PLYP-D3(BJ)": 8.59, "CCSD(T)": 8.75}, {"member": "GeEt4 (X = Et)", "ωB97M-V": 8.33, "PBE0-D3(BJ)": 8.16, "r²SCAN-D4": 8.05, "B2GP-PLYP-D3(BJ)": 8.31}, {"member": "GeEt3Cl (X = Cl)", "ωB97M-V": 8.84, "PBE0-D3(BJ)": 8.65, "r²SCAN-D4": 8.52, "B2GP-PLYP-D3(BJ)": 8.82}], "agreement": {"margin": 0.05, "all methods": {"on_each_member's_sign": {"agree": 3, "disagree": 0}, "on_each_pair's_order": {"agree": 3, "disagree": 0}}, "PBE0-D3(BJ) against ωB97M-V": {"on_each_member's_sign": {"agree": 3, "disagree": 0}, "on_each_pair's_order": {"agree": 3, "disagree": 0}, "mean_difference": -0.17, "mean_absolute_difference_as_percent_of_the_mean_size": 2.0, "mean_absolute_difference_in_changes_between_members_as_percent_of_their_mean_size": 7.8}, "r²SCAN-D4 against ωB97M-V": {"on_each_member's_sign": {"agree": 3, "disagree": 0}, "on_each_pair's_order": {"agree": 3, "disagree": 0}, "mean_difference": -0.283, "mean_absolute_difference_as_percent_of_the_mean_size": 3.3, "mean_absolute_difference_in_changes_between_members_as_percent_of_their_mean_size": 13.7}, "B2GP-PLYP-D3(BJ) against ωB97M-V": {"on_each_member's_sign": {"agree": 3, "disagree": 0}, "on_each_pair's_order": {"agree": 3, "disagree": 0}, "mean_difference": -0.0167, "mean_absolute_difference_as_percent_of_the_mean_size": 0.2, "mean_absolute_difference_in_changes_between_members_as_percent_of_their_mean_size": 2.0}}}, {"quantity": "the peak of the total cross section for ionisation by electrons, in Å²", "methods_and_checks": ["The binary-encounter-Bethe (BEB) model, on PySCF's Hartree–Fock orbitals with its threshold moved to DFT's ionisation energy, or on G₀W₀'s levels from ωB97X-D3(BJ). Both have core potentials beyond Ne. On 13 measured peak cross sections of main-group molecules (etchants, CO2 and halides of Si, Ga, Ge and Sn), BEB on Hartree–Fock's levels is off by a mean of 1.54 Å² (20.6%), and it misses the limits that were set beforehand (20% in values, 50% in their differences, and 85% of those with the right sign). On those 13, BEB on G₀W₀'s levels is off by 22.7%, and misses the limits too. On 7 more (alcohols, oxides of nitrogen and C2H2), which are too few to judge, the two are off by 12.5% and 20.6%, or 16.1% and 19.5% with a rough value for SiMe4."], "members": [{"member": "GeHEt3 (X = H)", "BEB on Hartree–Fock's levels": 20.7, "BEB on G₀W₀'s levels": 22.6}, {"member": "GeEt4 (X = Et)", "BEB on Hartree–Fock's levels": 26.3, "BEB on G₀W₀'s levels": 28.7}, {"member": "GeEt3Cl (X = Cl)", "BEB on Hartree–Fock's levels": 23.0, "BEB on G₀W₀'s levels": 25.4}], "agreement": {"BEB on G₀W₀'s levels against BEB on Hartree–Fock's levels": {"on_each_member's_sign": {"agree": 3, "disagree": 0}, "on_each_pair's_order": {"agree": 3, "disagree": 0}, "mean_difference": 2.23, "mean_absolute_difference_as_percent_of_the_mean_size": 9.6, "mean_absolute_difference_in_changes_between_members_as_percent_of_their_mean_size": 8.9}}}, {"quantity": "the mean static electronic polarisability, in Å³", "methods_and_checks": ["ωB97M-V without its VV10 term, in PySCF, with all electrons in x2c-TZVPPall and diffuse functions. The polarisability is the electronic part alone, from the dipole in small static fields. The check that follows covers only the members that are marked as within it. On 16 measured polarisabilities (of hydrides, halides, three metallocenes and OsO4), ωB97M-V is off by a mean of 0.31 Å³ (3.6%), which passes the limit of 6% that was set beforehand, as do its trends."], "members": [{"member": "GeHEt3 (X = H)", "ωB97M-V": 16.0}, {"member": "GeEt4 (X = Et)", "ωB97M-V": 19.4}, {"member": "GeEt3Cl (X = Cl)", "ωB97M-V": 17.7}]}]}